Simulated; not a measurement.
{"material": "amorphous SiO₂/largely crystalline HfO₂ with an oxide layer of 50% Dy and 50% Lu", "family": "dipole layers between amorphous silica and largely crystalline hafnia", "design": {"dopant": "Lu", "codopant": "Dy", "share": 50}, "added_cations_1e14_per_cm2": {"Dy": 3.63, "Lu": 3.63}, "method": "Learned potentials made this structure. NEP89 quenched the two films, and PET-MAD relaxed them, and then, with every mass set to 25 u, melted the middle of the stack at 5000 K, held it at 3200 K for 4.5 ps, cooled it to 1400 K in 9 ps and then to 100 K, and relaxed it. r²SCAN in our DFT code at 500 eV (PAW, Γ point, dipole correction) then relaxed it for up to 12 steps, towards 0.12 eV/Å. Atoms tagged 0 stayed where the potentials put them, and those tagged 2 moved as one body. The undoped stacks' and crystalline oxides' values were calculated beforehand in our DFT code, with the same PAW files. A threshold shift is the vacuum step of a blank, which is the same stack with a layer of HfO₂, less this stack's. The learned potential is poor for open 4f shells, so it melted Y in place of Dy, and only the DFT relaxation tells the two apart. There Dy is trivalent, with its 4f electrons held in the core, so their levels are left out of the gap.", "check_against_measurements": "This method missed its check: for six elements, differences between mean shifts were 0.32 V off, where 0.25 was allowed and predicting no change gives 0.44. That supports a large change's direction, and not its size. The other quantities are unchecked. Measured with Dy alone, in other stacks: about −0.25 V from a 1 nm cap, of which an unknown share reached the interface (Van Elshocht et al., Journal of Vacuum Science and Technology B 27, 209, 2009). No measured shift was compared for Lu.", "limits": "There is no silicon channel, gate metal or fixed charge, and the layer was put at the interface by hand. The potentials have no explicit long-range electrostatics. PET-MAD's energies favour large dipoles more than r²SCAN's do, so it probably exaggerates differences between layers. The slab's free faces can set its gap. The melt's height is fixed by an assumed volume for each oxide, which the added thickness mostly repeats.", "note": "This is one small glass. Its step scatters from glass to glass by 0.6 to 1.2 V, depending on the layer, so only the mean of many is a prediction. A state's shares are as our DFT code divides it among the atoms, and another division would give other shares.", "caution": "Some of these results are doubtful; see the notes after them.", "zero_of_the_shifts": "The blank only adds HfO₂ to HfO₂, which should shift nothing, yet its vacuum step lies 0.26 ± 0.05 V from that of the stack with no layer, for an unknown cause. So the zero of these shifts is unsure by about that much, and those from the blank were mostly more negative than the measured ones.", "threshold_shift_of_all_cells_V": {"mean": -0.386, "standard_error": 0.072, "cells": 128, "mean_from_the_stack_with_no_layer": -0.121}, "r2SCAN": {"vacuum_step_hafnia_less_silica_eV": -1.245, "slab_gap_eV": 4.14, "highest_filled_state_shares": {"Si": 0.01, "O": 0.94, "Hf": 0.02, "Lu": 0.02, "Dy": 0.0}, "lowest_empty_state_shares": {"Si": 0.0, "O": 0.39, "Hf": 0.61, "Lu": 0.0, "Dy": 0.0}, "threshold_shift_V": -0.847, "largest_force_left_eV_per_angstrom": 0.057, "dopants": {"Dy": {"effective_coordination_number": 5.16, "oxygen_bond_angstrom": 2.265, "share_of_its_oxygens_on_Si": 0.6, "share_of_its_oxygens_on_Hf": 0.45}, "Lu": {"effective_coordination_number": 5.29, "oxygen_bond_angstrom": 2.203, "share_of_its_oxygens_on_Si": 0.37, "share_of_its_oxygens_on_Hf": 0.68}}, "Si_O_Si_bridges": 39, "oxygens_on_one_Si": 18, "O_O_bonds": 0}, "structure_from_the_learned_potentials": {"cell_angstrom": [10.5, 10.5, 29.0], "elements": "Si O Si Si Si O O O O Si O O Si O O O O O Si O O Si O O Si Si O Si O Si O O O O Si O O Si O Si O O O Si Si O Si Si Si O Si O O O Si O O O O O O O O Si O O O O O Si O O O Hf Hf Hf Hf Hf Hf O Hf O Hf O O O O O Hf Hf O O O O Hf O O O Hf O O O O O Hf O O O O Hf Hf Hf Hf O O O O O O O O Hf O Hf O O O Hf O O O O Hf O O O O Hf O Hf O O Hf O Lu Lu Dy O O O O Dy Dy O O O O O Dy Lu Lu O O O", "tags": "11110110001110111110001100100110001001000111100100111100011001000011011112122121111121212221122221111212121121221211221111211221112211222222122211111111111111111111", "positions_angstrom": [[6.538, 5.437, 16.141], [3.456, 6.334, 18.196], [5.952, 8.917, 10.926], [2.669, 7.946, 9.202], [8.864, 7.868, 6.244], [1.434, 9.546, 16.49], [1.066, 5.646, 13.014], [5.533, 2.681, 6.581], [7.373, 4.471, 5.941], [2.384, 2.802, 8.797], [4.974, 9.788, 15.003], [9.239, 3.802, 10.193], [4.956, 5.948, 11.448], [10.433, 10.126, 8.472], [3.264, 9.427, 8.966], [9.078, 1.247, 9.766], [9.106, 8.302, 10.241], [3.325, 1.65, 9.572], [8.032, 7.576, 9.309], [9.747, 3.645, 5.292], [7.304, 3.575, 8.386], [9.928, 2.061, 5.673], [6.954, 9.624, 11.995], [0.547, 9.443, 12.404], [4.35, 5.27, 8.701], [6.373, 3.944, 7.092], [2.15, 8.034, 10.736], [0.784, 9.171, 7.46], [3.167, 4.187, 8.582], [0.699, 4.354, 13.901], [10.161, 1.737, 11.916], [6.188, 0.344, 5.563], [8.029, 0.079, 7.408], [1.421, 7.861, 8.146], [10.085, 2.453, 10.462], [2.064, 2.247, 7.334], [4.922, 0.519, 7.915], [6.071, 3.867, 13.473], [10.311, 8.581, 6.323], [8.949, 4.845, 6.074], [3.718, 6.763, 8.781], [9.654, 4.057, 14.144], [4.754, 2.955, 13.879], [8.504, 4.557, 8.959], [4.118, 0.248, 9.277], [1.906, 10.106, 6.777], [2.13, 1.106, 6.2], [10.475, 10.338, 16.446], [5.07, 1.144, 6.415], [5.334, 5.141, 7.433], [2.08, 8.849, 12.167], [2.953, 10.196, 12.412], [5.063, 10.274, 10.535], [7.978, 5.964, 9.552], [7.746, 10.481, 5.802], [3.649, 1.097, 5.617], [9.071, 6.394, 5.569], [5.229, 5.187, 10.037], [3.385, 5.769, 11.76], [9.815, 1.931, 7.302], [0.899, 1.515, 5.202], [5.867, 5.082, 12.428], [9.45, 4.824, 7.631], [9.256, 0.728, 8.24], [8.181, 7.773, 7.729], [7.981, 8.925, 5.362], [6.734, 4.662, 14.706], [5.695, 4.248, 16.917], [8.751, 1.072, 5.085], [2.633, 6.146, 13.157], [6.62, 8.345, 9.58], [1.019, 2.744, 9.722], [1.714, 6.468, 20.228], [7.014, 9.191, 23.486], [5.238, 7.41, 18.268], [8.764, 6.607, 22.387], [5.261, 1.356, 22.384], [5.196, 2.638, 17.941], [5.262, 6.605, 22.388], [0.173, 3.463, 18.129], [7.211, 5.014, 19.9], [6.747, 8.854, 17.968], [2.002, 2.552, 18.65], [5.218, 7.578, 11.524], [1.76, 10.486, 23.855], [1.246, 4.518, 15.451], [0.017, 5.199, 21.908], [1.688, 3.963, 20.056], [0.013, 9.194, 23.487], [1.762, 6.606, 22.391], [0.009, 10.448, 21.902], [1.689, 1.18, 20.222], [6.824, 3.238, 19.006], [3.51, 10.443, 21.9], [0.013, 3.942, 23.488], [7.013, 2.468, 22.096], [1.76, 2.792, 23.912], [9.204, 9.319, 16.568], [3.11, 3.457, 15.043], [7.46, 0.445, 14.429], [8.582, 2.825, 16.535], [8.764, 8.043, 23.914], [8.865, 1.141, 20.242], [5.262, 10.484, 23.857], [6.938, 10.111, 19.694], [0.013, 7.724, 22.096], [8.885, 9.123, 19.612], [7.309, 0.851, 18.131], [8.76, 10.485, 23.861], [3.607, 10.156, 19.725], [8.764, 1.356, 22.386], [3.513, 9.192, 23.485], [10.493, 10.293, 19.827], [1.762, 8.046, 23.915], [5.199, 8.876, 19.92], [5.274, 0.938, 20.114], [7.014, 10.442, 21.901], [3.512, 7.718, 22.099], [5.213, 6.058, 20.237], [1.67, 9.162, 19.543], [3.411, 5.36, 14.318], [8.702, 2.342, 18.524], [0.012, 2.476, 22.094], [3.576, 10.458, 16.266], [8.956, 3.894, 19.867], [7.013, 7.718, 22.097], [8.759, 5.234, 23.858], [3.367, 5.202, 19.858], [8.85, 6.355, 20.253], [5.24, 1.175, 16.568], [5.262, 2.792, 23.911], [3.508, 5.191, 21.905], [0.062, 5.145, 19.729], [8.135, 5.815, 16.445], [7.01, 5.192, 21.903], [3.511, 2.469, 22.097], [5.26, 5.233, 23.861], [3.511, 3.94, 23.488], [8.764, 2.793, 23.914], [1.76, 1.358, 22.383], [3.925, 3.346, 19.341], [5.263, 8.043, 23.911], [7.012, 3.94, 23.486], [1.762, 5.235, 23.867], [8.603, 2.212, 14.493], [6.853, 10.197, 16.29], [8.636, 7.57, 17.98], [10.358, 0.804, 15.105], [1.677, 3.129, 13.44], [5.685, 6.805, 16.331], [3.26, 0.921, 18.172], [5.623, 0.634, 13.361], [1.377, 0.943, 13.371], [6.943, 6.334, 18.528], [2.8, 1.316, 15.0], [2.514, 7.758, 13.301], [3.78, 8.927, 17.754], [0.072, 6.309, 17.961], [9.141, 9.952, 11.492], [9.852, 4.592, 16.433], [1.867, 7.732, 18.018], [7.04, 2.649, 13.004], [3.12, 3.2, 17.0], [10.43, 0.748, 17.915]]}, "structure_after_r2SCAN": {"cell_angstrom": [10.5, 10.5, 29.0], "elements": "Si O Si Si Si O O O O Si O O Si O O O O O Si O O Si O O Si Si O Si O Si O O O O Si O O Si O Si O O O Si Si O Si Si Si O Si O O O Si O O O O O O O O Si O O O O O Si O O O Hf Hf Hf Hf Hf Hf O Hf O Hf O O O O O Hf Hf O O O O Hf O O O Hf O O O O O Hf O O O O Hf Hf Hf Hf O O O O O O O O Hf O Hf O O O Hf O O O O Hf O O O O Hf O Hf O O Hf O Lu Lu Dy O O O O Dy Dy O O O O O Dy Lu Lu O O O", "tags": "11110110001110111110001100100110001001000111100100111100011001000011011112122121111121212221122221111212121121221211221111211221112211222222122211111111111111111111", "positions_angstrom": [[6.758, 5.435, 16.031], [3.685, 6.362, 18.036], [5.975, 8.921, 10.887], [2.671, 7.94, 9.198], [8.864, 7.868, 6.244], [1.647, 9.572, 16.375], [1.229, 5.689, 12.975], [5.533, 2.681, 6.581], [7.373, 4.471, 5.941], [2.384, 2.802, 8.797], [5.212, 9.794, 14.899], [9.242, 3.794, 10.188], [5.064, 5.947, 11.409], [10.433, 10.126, 8.472], [3.252, 9.432, 8.983], [9.085, 1.238, 9.773], [9.091, 8.368, 10.246], [3.322, 1.649, 9.568], [8.049, 7.595, 9.313], [9.747, 3.645, 5.292], [7.304, 3.575, 8.386], [9.928, 2.061, 5.673], [6.978, 9.629, 11.947], [0.625, 9.426, 12.42], [4.35, 5.27, 8.701], [6.373, 3.944, 7.092], [2.167, 7.983, 10.734], [0.784, 9.171, 7.46], [3.167, 4.187, 8.582], [0.897, 4.323, 13.746], [10.19, 1.738, 11.926], [6.188, 0.344, 5.563], [8.029, 0.079, 7.408], [1.421, 7.861, 8.146], [10.084, 2.445, 10.46], [2.064, 2.247, 7.334], [4.922, 0.519, 7.915], [6.268, 3.878, 13.362], [10.311, 8.581, 6.323], [8.949, 4.845, 6.074], [3.718, 6.763, 8.781], [9.845, 4.071, 13.978], [4.943, 2.98, 13.748], [8.506, 4.562, 8.963], [4.118, 0.249, 9.277], [1.906, 10.106, 6.777], [2.13, 1.106, 6.2], [10.693, 10.36, 16.326], [5.07, 1.144, 6.415], [5.334, 5.141, 7.433], [2.146, 8.831, 12.142], [3.034, 10.176, 12.299], [5.1, 10.282, 10.502], [8.018, 5.98, 9.566], [7.746, 10.481, 5.802], [3.649, 1.097, 5.617], [9.071, 6.394, 5.569], [5.279, 5.18, 9.996], [3.507, 5.75, 11.746], [9.815, 1.931, 7.302], [0.899, 1.515, 5.202], [6.046, 5.106, 12.34], [9.45, 4.824, 7.631], [9.256, 0.728, 8.24], [8.181, 7.773, 7.729], [7.981, 8.925, 5.362], [6.938, 4.651, 14.6], [5.934, 4.252, 16.832], [8.751, 1.072, 5.085], [2.79, 6.177, 13.141], [6.614, 8.33, 9.54], [1.015, 2.737, 9.716], [1.948, 6.526, 20.056], [7.249, 9.252, 23.326], [5.471, 7.426, 18.114], [8.999, 6.668, 22.227], [5.496, 1.417, 22.224], [5.43, 2.616, 17.852], [5.497, 6.666, 22.228], [0.4, 3.504, 17.993], [7.441, 5.045, 19.753], [6.978, 8.878, 17.821], [2.227, 2.6, 18.517], [5.282, 7.577, 11.507], [1.996, 10.547, 23.695], [1.438, 4.407, 15.307], [0.252, 5.26, 21.748], [1.92, 4.019, 19.912], [0.248, 9.255, 23.327], [1.997, 6.667, 22.231], [0.244, 10.509, 21.743], [1.912, 1.236, 20.072], [7.059, 3.25, 18.897], [3.746, 10.504, 21.74], [0.248, 4.003, 23.329], [7.249, 2.53, 21.937], [1.995, 2.853, 23.752], [9.415, 9.354, 16.43], [3.311, 3.459, 14.93], [7.72, 0.408, 14.228], [8.817, 2.846, 16.379], [8.999, 8.104, 23.754], [9.104, 1.195, 20.09], [5.497, 10.545, 23.697], [7.183, 10.147, 19.538], [0.249, 7.785, 21.936], [9.127, 9.173, 19.457], [7.562, 0.875, 17.97], [8.996, 10.546, 23.701], [3.852, 10.183, 19.573], [8.999, 1.417, 22.226], [3.748, 9.253, 23.325], [10.732, 10.341, 19.682], [1.997, 8.107, 23.755], [5.45, 8.927, 19.794], [5.515, 1.0, 19.909], [7.25, 10.503, 21.741], [3.747, 7.779, 21.939], [5.443, 6.116, 20.074], [1.902, 9.216, 19.401], [3.581, 5.403, 14.301], [8.928, 2.383, 18.377], [0.247, 2.537, 21.934], [3.815, 10.486, 16.147], [9.186, 3.95, 19.71], [7.248, 7.78, 21.938], [8.994, 5.295, 23.698], [3.602, 5.242, 19.703], [9.084, 6.41, 20.082], [5.486, 1.201, 16.411], [5.498, 2.853, 23.751], [3.744, 5.252, 21.745], [0.293, 5.188, 19.572], [8.353, 5.841, 16.299], [7.245, 5.254, 21.743], [3.747, 2.53, 21.937], [5.496, 5.294, 23.701], [3.746, 4.001, 23.328], [8.999, 2.854, 23.754], [1.995, 1.419, 22.223], [4.15, 3.387, 19.206], [5.498, 8.104, 23.751], [7.248, 4.001, 23.326], [1.997, 5.296, 23.708], [8.836, 2.213, 14.323], [7.113, 10.2, 16.133], [8.87, 7.592, 17.857], [10.579, 0.833, 14.997], [1.894, 3.141, 13.237], [5.9, 6.807, 16.2], [3.514, 0.967, 18.031], [5.79, 0.677, 13.284], [1.543, 0.96, 13.267], [7.177, 6.356, 18.377], [3.023, 1.316, 14.852], [2.655, 7.786, 13.29], [4.012, 8.966, 17.642], [0.308, 6.345, 17.789], [9.172, 9.948, 11.606], [10.072, 4.618, 16.291], [2.094, 7.754, 17.884], [7.224, 2.654, 12.886], [3.342, 3.216, 16.874], [10.657, 0.78, 17.775]]}, "notes_on_the_results": {"known_limit": "Where our DFT code holds a lanthanide's 4f shell in the core, it uses pslibrary's PAW files with an added f projector. That projector was set by agreement with VASP, so a repeat in VASP isn't wholly independent. "}, "run_times": ["melt and quench of 2 cells with the learned potential PET-MAD, 64 runs (164 atoms): 3,044 to 5,144 s each on 4 vCPUs (AMD EPYC).", "r²SCAN relaxation in our DFT code, 128 runs (164 atoms): 127 to 1,263 s each on 16 vCPUs (AMD EPYC, Intel Xeon).", "HSE06 single point in our DFT code, 4 runs (164 atoms): 567 to 900 s each on 16 vCPUs (AMD EPYC)."]}